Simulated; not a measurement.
{"formula": "SrC2", "space_group": "C2/c", "property": "large polarons", "method": {"name": "r²SCAN, by Fröhlich's model and Feynman's solution of it, from the band masses, the Born charges and the vibrations at Γ", "program": "dft", "known_error": "In our tests on six simple semiconductors and halides, the electrons' coupling lay within 20% of the value that follows from measurements in five (listed by Devreese, arXiv:cond-mat/0004497) and was half of it in CuCl (whose measured phonon we took from memory), and holes, edges of d or f bands and compounds of Pb, Bi or Po weren't tested."}, "notes": ["Masses are in electron masses, at the polar phonons' energy from each band edge, and α is the Fröhlich coupling. The model leaves out short-range forces, which can trap a carrier whatever its α.", "Here k is in the reciprocal vectors of the cell that is given.", "The remaining notes are on the crystal's structure and ground state.", "The gap in r²SCAN is typically 20 to 30% too narrow, by our tests."], "caution": "Some of these results are doubtful; see the notes after them.", "structure": {"cell": {"a": 7.04, "b": 4.455, "c": 7.717, "beta": 107.29}, "sites": [["Sr", "4e", 0, 0.1796, 0.25], ["C", "8f", 0.2218, 0.3543, 0.9439]], "relaxed_in": "r²SCAN", "starting_structure": "a calculated one from the Materials Project"}, "values": {"electron_frohlich_coupling": 2.41, "electron_polaron_binding_meV": 106, "electron_polaron_mass_m_e": 0.86, "hole_frohlich_coupling": 6.48, "hole_polaron_binding_meV": null, "hole_polaron_mass_m_e": null, "mean_longitudinal_polar_phonon_meV": 43}, "ground_state": {"method": "r²SCAN", "program": "dft", "energy_above_hull_meV_per_atom": 0, "magnetic_order": "none"}, "notes_on_the_results": {"notes": ["ε∞ is 3.36 and ε₀ is 8.49, and 1/ε∞ − 1/ε₀, as a mean over directions, is 0.180. The longitudinal polar modes that screen most lie at about 43 meV.", "Electrons, at the zone-boundary point k = (1, 0, 0): the conductivity mass is 0.50, and α uses ⟨√m⟩² = 0.55. Summed over the polar modes, α is 2.41, and with a mean phonon of 43 meV the length √(ħ/2mω) is 12.7 Å. The polaron is bound by 106 meV, and its mass is 0.86. With the band's anisotropy, the coupling is taken to add to the polaron's mass as α = 2.67 would in a round band. By direction and band, the masses run from about 0.37 to 1.5 or more, so one mass stands for them only roughly.", "Holes, at a point near k = (0, 0.44, 0): the conductivity mass is 3.6, and α uses ⟨√m⟩² = 4.0. Summed over the polar modes, α is 6.48, and with a mean phonon of 43 meV the length √(ħ/2mω) is 4.7 Å. The polaron is bound by 315 meV, and its mass is 70. With the band's anisotropy, the coupling is taken to add to the polaron's mass as α = 7.38 would in a round band. By direction and band, the masses run from about 2.0 to 9.7 or more, so one mass stands for them only roughly. The polaron's binding and mass count as no value, since so strongly coupled a carrier may well trap itself and hop, which a large polaron's model doesn't describe."]}, "run_times": {"this_property": ["r²SCAN DFPT Γ-point phonons, permittivity and Born charges with their ground state (6 atoms, 144 k-points, 192-point k-mesh for the field's response in a reduced basis): 51 s on 16 vCPUs (AMD EPYC).", "r²SCAN single point with band energies, 2 runs (6 atoms, 72 k-points): 4 s (bands at 105 k-points) and 6 s (bands at 196 k-points) on 4 vCPUs (AMD EPYC).", "Together these used 14 vCPU-minutes."]}}